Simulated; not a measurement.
{"formula": "BaAg2Sn3", "space_group": "P6/mmm", "property": "relaxed structure and formation energy", "method": {"name": "r²SCAN", "program": "dft", "known_error": "On alloys and other crystals with few anions or none in our tests, it missed measured formation enthalpies by 0.05 eV per atom and volumes by 1.5% on average. Its competing phases and elements may have used any of our builds. Put on one zero, their energies agreed within 0.13 meV per atom in nine of ten, but about one magnetic run in fifty ended in another state."}, "notes": ["A learned potential took the relaxation's first steps, and DFT finished it. No distortion of lower symmetry was looked for, except any that an order of spins or orbitals brings, so the crystal may be unstable against one.", "The values with spin–orbit coupling rest on a further run, with no atom moved. All the others leave it out.", "The hull is built from a list of measured and predicted phases of these elements, in the same method. Most of those were relaxed by a learned potential and then loosely by DFT, which in a few left the potential's cell as it was.", "In our tests the cohesive energies of 22 transition metals missed by 0.4 eV per atom on average, and a compound carries its elements' errors in proportion.", "The states at the Fermi level are averaged over about 0.1 eV.", "The formation energy is relative to bcc Ba, fcc Ag and grey Sn.", "Our list of phases has no other structure of this formula, so none was compared.", "r²SCAN puts grey tin, the reference for Sn, about 0.1 eV per atom too far below white tin, the metal (against the real difference in Mehl et al., arXiv:2010.07168). So a metal's formation energy can be about 0.1 eV too high for each Sn atom, as our fit to measured intermetallics also finds, with a wide scatter. That changes its energy above the hull only where elemental Sn is a competing phase."], "structure": {"cell": {"a": 6.372, "c": 4.611}, "sites": [["Ba", "1a", 0, 0, 0], ["Ag", "2c", "1/3", "2/3", 0], ["Sn", "3g", 0.5, 0, 0.5]], "relaxed_in": "r²SCAN", "before_relaxation": {"source": "a calculated one from the Alexandria database", "space_group": "P6/mmm", "cell": {"a": 6.511, "c": 4.546}, "sites": [["Ba", "1a", 0, 0, 0], ["Ag", "2c", "1/3", "2/3", 0], ["Sn", "3g", 0.5, 0, 0.5]]}}, "values": {"formation_energy_eV_per_atom": -0.288, "energy_above_hull_meV_per_atom": 80, "cohesive_energy_eV_per_atom": 3.21, "band_gap_eV": 0.0, "states_at_fermi_level_per_eV_per_atom": 0.4, "unenhanced_sommerfeld_coefficient_mJ_per_K2_per_mol_of_atoms": 0.94, "density_g_per_cm3": 7.26, "volume_Å3_per_atom": 27.02, "magnetic_order": "none", "formation_energy_with_spin_orbit_eV_per_atom": -0.286, "band_gap_with_spin_orbit_eV": 0.0, "states_at_fermi_level_with_spin_orbit_per_eV_per_atom": 0.39, "dimensions_of_bonding": 3, "is_polar": false, "nearest_neighbours_Å": {"Ag–Sn": 2.95, "Ba–Ag": 3.68}, "neighbours": {"Ba": "6 Ag at 3.68 Å, 12 Sn at 3.93 Å and 2 Ba at 4.61 Å", "Ag": "6 Sn at 2.95 Å, 3 Ba at 3.68 Å and 3 Ag at 3.68 Å", "Sn": "4 Ag at 2.95 Å, 4 Sn at 3.19 Å and 4 Ba at 3.93 Å [icosahedron]"}, "lowest_mixture_of_other_formulas": [{"formula": "BaAgSn3", "space_group": "I4mm", "share_of_atoms": 0.833, "formation_energy_eV_per_atom": -0.442, "structure_is_by_analogy": true}, {"formula": "Ag", "share_of_atoms": 0.167}], "energy_above_that_mixture_meV_per_atom": 80}, "notes_on_the_results": {"notes": ["No lower state came from starting with parallel spins."]}, "run_times": {"relaxation_and_ground_state": ["The learned potential PET-MAD, first guess at the structure, which DFT may not use (6 atoms): 10 s on 4 vCPUs (AMD EPYC).", "r²SCAN single point, 5 runs (6 atoms): from 9 s (80 k-points, spin-polarised) to 16 s (704 k-points) on 4 vCPUs (Intel Xeon), summing to 66 s.", "r²SCAN relaxation (6 atoms, 288 k-points, 6 steps): 21 s on 4 vCPUs (Intel Xeon).", "r²SCAN relaxation (6 atoms, 704 k-points, 4 steps): 8 s on 16 vCPUs (Intel Xeon).", "r²SCAN single point with band energies (6 atoms, 324 k-points, bands at 148 k-points): 21 s on 4 vCPUs (Intel Xeon).", "r²SCAN single point with density of states (6 atoms, 175 k-points, 1,400-point k-mesh for the density of states): 15 s on 4 vCPUs (Intel Xeon).", "r²SCAN+SOC single point with density of states (6 atoms, 175 k-points, 1,400-point k-mesh for the density of states): 32 s on 16 vCPUs (Intel Xeon).", "Together these used 20 vCPU-minutes."]}}